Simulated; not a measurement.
{"formula": "CsTlPaBr6", "space_group": "P-31c", "property": "refractive index and optical absorption", "method": {"name": "r²SCAN+rVV10 by independent particles, moved to HSE06's gap, without excitons, local fields, phonons or spin–orbit coupling", "program": "dft", "known_error": "We have no test on magnets, and in our tests on 54 other crystals with direct gaps over 1.2 eV, it missed the refractive index measured below the gap by 3% on average."}, "notes": ["Spin–orbit coupling, which is left out, splits a partly filled f shell, and may change the gap and this spectrum markedly.", "The onsets share the error of HSE06's gap. We have no test on such magnets, and in our tests on four magnetic dioxides of actinides HSE06 missed the measured gap by 0.3 eV on average.", "The remaining notes are on the crystal's structure and ground state.", "Few compounds of Pa have been made, so a missing competing phase is likelier than usual.", "A partly filled 5f shell has several states in r²SCAN, and a calculation can end in one that is up to 0.1 eV per atom above the lowest, with another gap and another ranking of the magnetic orders.", "r²SCAN puts the filled 5f levels of protactinium too high and the empty ones too low, so the real gap may be much wider than r²SCAN's, as it was by 1.5 to 2 eV in our tests of three dioxides.", "With spin–orbit coupling a gap in r²SCAN+rVV10 is usually too narrow, so it needn't be nearer the real one than the gap without.", "r²SCAN+rVV10 can choose the wrong magnetic order, or give one to a crystal that really has none."], "caution": "Some of these results are doubtful; see the notes after them.", "structure": {"cell": {"a": 8.546, "c": 11.526}, "sites": [["Cs", "2c", "1/3", "2/3", 0.25], ["Tl", "2b", 0, 0, 0], ["Pa", "2d", "2/3", "1/3", 0.25], ["Br", "12i", 0.0724, 0.3888, 0.6116]], "relaxed_in": "r²SCAN+rVV10", "starting_structure": "a calculated one from the Alexandria database"}, "values": {"refractive_index_at_long_wavelengths": 1.77, "electronic_permittivity": 3.12, "refractive_index_at_589_nm": 1.8, "refractive_index_at_589_nm_by_polarisation": {"across c": 1.81, "along c": 1.77}, "birefringence_at_long_wavelengths": 0.045, "birefringence_at_589_nm": 0.049, "abbe_number": 33, "onset_of_direct_absorption_at_1_per_μm_eV": 4.48, "onset_above_band_gap_eV": 1.29, "onset_of_direct_absorption_at_10_per_μm_eV": 5.65, "direct_absorption_at_589_nm_per_μm": 0, "efficiency_of_an_ideal_solar_cell_0.5_μm_thick_by_direct_absorption_percent": 0.1}, "ground_state": {"method": "r²SCAN+rVV10", "program": "dft", "energy_above_hull_meV_per_atom": 70, "magnetic_order": "ferromagnetic", "kind_of_order_is_decided_in_this_method": false}, "notes_on_the_results": {"notes": ["Every transition is moved up by 1.99 eV, which makes the least direct gap 3.19 eV, as in HSE06. That is also its band gap.", "The transition across r²SCAN+rVV10's least direct gap, at M, is forbidden or nearly so: its Kane energy 2|p|²/m is under 0.01 eV. The first transition at that point whose mean Kane energy is 1 eV or more lies 3.02 eV higher.", "Direct absorption that is under 1 per μm, but can still matter in a thick piece, begins at the least direct gap of 3.19 eV.", "The polarisations' onsets lie close together: their spread, from where one reaches 1 per μm to where all do, is 0.07 eV.", "Up to 10 eV, the mean ε₂, smoothed by 0.1 eV, has peaks of 0.21 at 4.7 eV and 5.4 at 7.7 eV.", "Sunlight (AM1.5G) offers 1.1 mA/cm² above the band gap of 3.19 eV, of which a film 500 nm thick on a mirror, with no reflection at its front, absorbs 0.0. With only the radiative loss of a perfect absorber with that gap, a film's efficiency would be 0.1%. That is as uncertain as the absorption near the edge.", "The shift exceeds the gap that it corrects, so the strength of the absorption near the edge is uncertain. Where that absorption is strong, the index is uncertain too, even at long wavelengths. In a magnet one shift for all transitions is crude, and those within an ion's own shell, which colour many such crystals, are missing. With Tl and Pa, spin–orbit coupling could lower the edge by anything from almost nothing to about 1.2 eV, and no value from this spectrum is corrected for that. If p, d or f levels of Tl and Pa form a band edge, spin–orbit coupling mixes them, which can brighten a weak or forbidden transition, though not one that parity forbids. r²SCAN+rVV10 misplaces the f levels of Pa, so the transitions from or to them are unreliable.", "The remaining notes are on the crystal's structure and ground state.", "The ground state's moments on protactinium are the spins alone, without the orbital moments that spin–orbit coupling brings. The real moments on protactinium, and their order, may be quite different, or they may vanish.", "The magnetic order is undecided, since the lowest states are too close to rank with confidence. The spins lie 7.6 Å or more apart and hardly couple, so they would be paramagnetic at all but the lowest temperatures."]}, "run_times": {"this_property": ["HSE06 single point with band energies (18 atoms, 12 k-points, bands at 3 k-points, spin-polarised): 8.2 min on 16 vCPUs (Intel Xeon).", "HSE06 single point with band energies (18 atoms, 12 k-points, bands at 3 k-points, spin-polarised): 3.1 min on 32 vCPUs (Intel Xeon).", "PBEsol+U single point, 2 runs (18 atoms, 3 k-points, spin-polarised): 14 to 20 s each on 4 vCPUs (Intel Xeon).", "PBEsol+U search for the lowest filling of the orbitals (18 atoms, 3 k-points, spin-polarised, light settings): 10 s on 4 vCPUs (Intel Xeon).", "r²SCAN+rVV10 single point with independent-particle optics, 2 runs (18 atoms, 81 k-points, spin-polarised): 34 s (1 k-point for the optics, 56 empty bands) and 14 min (145 empty bands, k·p interpolation between the k-points) on 16 vCPUs.", "Together these used 7.7 vCPU-hours."]}}